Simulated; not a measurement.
{"formula": "PbTe", "space_group": "Fm-3m", "property": "point defect", "of": {"defect": "Tl on Pb's site"}, "method": {"name": "HSE06 supercell at one k-point, with the atoms relaxed from where r²SCAN+rVV10 left them after a search in PBEsol, and corrected for its size", "program": "VASP 6.6.1, with our DFT code for the band gap and the permittivities, our DFT code for the step to the valence-band top, and pydefect 0.10.1 for the correction", "known_error": "Only two deep acceptors' levels were checked, which were 0.06 and 0.13 eV deeper than measured; it binds localised holes less deeply than our study in r²SCAN, by up to 2 eV in the widest gaps; those tests had no relaxation in the hybrid. Any check of this hybrid's levels against measurement, here or in the notes, used r²SCAN's step from the supercell's highest filled level to the valence-band top. None was repeated with the hybrid's own step, which is used here. That step is calculated in our DFT code, and is taken to be the same in VASP."}, "notes": ["Spin–orbit coupling is left out, and could move a level in the 6p shell of Tl by half an eV or more, though hardly one in its 6s shell.", "Only the nearest neighbours are listed, so longer bonds may be left out.", "The remaining notes are on the crystal's structure and ground state.", "The ground state's two gaps alone don't show whether spin–orbit coupling has inverted the bands.", "Without spin–orbit coupling, the gap in r²SCAN+rVV10 of a compound of Pb, Bi or Po can be far wider than the real one, as it is in PbTe and Bi₂Te₃.", "With spin–orbit coupling a gap in r²SCAN+rVV10 is usually too narrow, unless the bands are inverted, so it needn't be nearer the real one than the gap without."], "caution": "Some of these results are doubtful; see the notes after them.", "structure": {"cell": {"a": 6.492}, "sites": [["Pb", "4a", 0, 0, 0], ["Te", "4b", 0.5, 0.5, 0.5]], "relaxed_in": "r²SCAN+rVV10", "starting_structure": "a measured one from the Crystallography Open Database"}, "values": {"host_band_gap_eV": 1.15, "stable_charges": [0, -1], "further_charges_may_be_stable": true, "transition_levels": [{"charges": "0/-1", "above_valence_band_eV": null, "below_conduction_band_eV": null}]}, "ground_state": {"method": "r²SCAN+rVV10", "program": "our DFT code", "energy_above_hull_meV_per_atom": 0, "magnetic_order": "none"}, "notes_on_the_results": {"notes": ["Charges from +1 to −1 were calculated, in a supercell of 54 atoms whose images lie 13.8 Å apart. There, at one mean-value k-point, away from Γ, VASP relaxed six defect structures with PBEsol, and then, with r²SCAN+rVV10, the best at each charge that the defect held. A relaxation stops, often at its first step in the second functional, once it is predicted to gain under 4 meV more in the first or 8 meV in the second, and that gain is counted. One that runs out of steps may have up to 50 meV left. The size correction (after Kumagai and Oba) uses a static permittivity of over 200.", "VASP then relaxed the perfect cell and four of the defect's structures in HSE06, on the same lattice but without dispersion forces. The perfect cell's atoms hardly moved. The valence-band top is the perfect cell's highest level, moved by HSE06's own step from its k-point to the true top, and the gap of 1.1 eV is HSE06's by our DFT code. These values leave out spin–orbit coupling, which narrows the ground state's gap by 0.93 eV. The step from the perfect cell's highest filled level to the valence-band top is 0.33 eV, by two HSE06 runs in our DFT code on r²SCAN+rVV10's structures: the perfect supercell at its one k-point, and the crystal's own cell on a k-mesh. Having only one k-point shifts that level, usually downwards through the exact exchange, and counting the step from it cancels that error.", "A carrier is widely spread in the hybrid. In so small a cell its exchange with itself and the size correction then make its level too deep, so that isn't settled. In our tests such acceptors came out 0.15 to 0.35 eV deeper than measured.", "With r²SCAN+rVV10, VASP also ran the states that are stable or nearly so in a larger supercell, of 128 atoms whose images lie 18.4 Å apart, but at a charge of 0, a carrier that was held in the first cell didn't stay localised there. So they all keep the first cell's energies, of which that state's is less sure than usual.", "As the Fermi level rises through the gap, the defect's charge goes from 0 to −1. (0/−1) isn't settled, and came out 0.02 eV above the valence-band top and 1.13 eV below the conduction-band bottom. No positive state was found to be stable in the gap (but no starting structure put a second hole into the first one's distortion).", "Counting from the valence-band top, the study from r²SCAN+rVV10's energies, in the same gap, has (0/−1) at 0.04 eV. That study's energy at a charge of 0 isn't plain r²SCAN's, whose self-interaction tends to spread a carrier. The trapped hole's energy is taken from its orbital, as calculated in the same structure without that carrier. Not all of that study's levels are settled.", "At a charge of −1, it has 6 Te at 3.34 Å, where Pb had 6 Te at 3.25 Å. At a charge of 0, with one unpaired electron and 66% of the atoms' spin on one Tl and five Te, it has 6 Te at 3.27 Å, where Pb had 6 Te at 3.25 Å.", "The defect's own relaxation in HSE06 gained 0.01 eV at +1, 0.00 eV at 0 and 0.00 eV at −1. At a charge of 0 a carrier has a wide orbital, which in so small a cell gains up to 0.07 eV too much by exchange with itself, so it may be bound that much less."]}, "run_times": {"this_property": ["Our DFT code, r²SCAN single point, 2 runs (2 atoms): 3 s (8×8×8 k-mesh) and 6 s (5×5×5 k-mesh) on 4 vCPUs (Intel Xeon).", "Our DFT code, r²SCAN single point with band energies, 3 runs (2 atoms): from 3 s (5×5×5 k-mesh, bands at 47 k-points) to 5 s (5×5×5 k-mesh, bands at 13 k-points) on 4 vCPUs, summing to 12 s.", "Our DFT code, HSE06 single point with band energies (2 atoms, 6×6×6 k-mesh, bands at 1 k-point): 8 s on 16 vCPUs (AMD EPYC).", "Our DFT code, r²SCAN DFPT Γ-point phonons, permittivity and Born charges with their ground state (2 atoms, 7×7×7 k-mesh, 11×11×11 k-mesh for the density and further k-points of its own for the field's response): 38 s on 4 vCPUs (AMD EPYC).", "Our DFT code, r²SCAN DFPT Γ-point phonons with their ground state (2 atoms, 11×11×11 k-mesh): 12 s on 4 vCPUs (AMD EPYC).", "pydefect, finite-size charge corrections, 13 runs: 2 s each on 4 vCPUs, summing to 26 s.", "Our DFT code, HSE06 single point of the perfect supercell for the step to the valence-band top (54 atoms, 1 k-point): 22 s on 16 vCPUs (Intel Xeon).", "Our DFT code, HSE06 single point with band edges for the step to the valence-band top (2 atoms, 392 k-points): 8 s on 16 vCPUs (Intel Xeon).", "Its runs, timed or not, include those on the perfect crystal, and the semilocal search for the defect's structures."]}}